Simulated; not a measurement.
{"formula": "CaAg2PuS4", "space_group": "I-4m2", "property": "band gap", "method": {"name": "HSE06, without phonons or spin–orbit coupling", "program": "dft", "known_error": "In our tests HSE06 left no gap in two magnets that are measured to have one of about 1 eV or more."}, "notes": ["The calculation keeps the crystal's symmetry, so it could miss a gap that needs orbitals or charges to order, or atoms to pair.", "The remaining notes are on the crystal's structure and ground state.", "A partly filled 5f shell has several states in r²SCAN, and a calculation can end in one that is up to 0.1 eV per atom above the lowest, with another gap and another ranking of the magnetic orders.", "r²SCAN puts the filled 5f levels of plutonium too high and the empty ones too low, which can close a gap, and then makes its magnetic order unreliable.", "r²SCAN can give a metal moments that are too large, or that the real one lacks, and can choose the wrong order."], "caution": "The crystal's structure or ground state is in some doubt; see the notes after the results.", "structure": {"cell": {"a": 5.456, "c": 11.703}, "sites": [["Ag", "2a", 0, 0, 0], ["Ag", "2c", 0, 0.5, 0.25], ["Ca", "2b", 0, 0, 0.5], ["Pu", "2d", 0, 0.5, 0.75], ["S", "4e", 0, 0, 0.2576], ["S", "4f", 0, 0.5, 0.5178]], "relaxed_in": "r²SCAN", "starting_structure": "a calculated one from the Alexandria database"}, "values": {"band_gap_eV": 0.0}, "ground_state": {"method": "r²SCAN", "program": "dft", "energy_above_hull_meV_per_atom": 33, "band_gap_eV": 0.0, "band_gap_with_spin_orbit_eV": 0.0, "magnetic_order": "ferromagnetic", "kind_of_order_is_decided_in_this_method": false}, "notes_on_the_results": {"notes": ["Neither spin has a gap at the Fermi level in HSE06.", "The remaining notes are on the crystal's structure and ground state.", "The ground state's moments on plutonium are the spins alone, without the orbital moments that spin–orbit coupling brings. The real moments on plutonium, and their order, may be quite different, or they may vanish.", "The magnetic order is undecided, since the lowest states are too close to rank with confidence.", "A distortion to a lower symmetry strains the crystal by up to 0.8% and shifts atoms by up to 0.05 Å, which is averaged out in the structure that is given."]}, "run_times": {"this_property": ["HSE06 single point with band energies, 4 runs (8 atoms, 100 k-points, bands at 8 k-points, spin-polarised): 13 to 41 min each on 16 vCPUs (Intel Xeon), summing to 1.8 h.", "PBEsol+U single point, 4 runs (8 atoms, 16 k-points, spin-polarised): 9 to 21 s each on 4 vCPUs (Intel Xeon), summing to 59 s.", "PBEsol+U search for the lowest filling of the orbitals (8 atoms, 16 k-points, spin-polarised, light settings): 40 s on 4 vCPUs (Intel Xeon).", "Together these used 29 vCPU-hours."]}}